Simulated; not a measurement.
{"formula": "Zn3(BO3)2", "space_group": "P-1", "property": "Seebeck coefficient against doping and temperature", "of": {"carriers": "holes"}, "method": {"name": "Boltzmann equation at a constant relaxation time, on r²SCAN's bands with spin–orbit coupling", "program": "The DFT code and BoltzTraP2 26.3.1", "known_error": "In our only tests with gaps over 1 eV in r²SCAN, on three oxides and TiCoSb, whose gaps reach 2.2 eV, it fell short of all 14 measured coefficients, typically by a third. Our checks add no k-points between the lines that a note describes, so a value can occasionally be off by several times what they show, above all where many bands cross near an edge, as in a supercell."}, "notes": ["Each mass is that of one parabolic band with as many holes and the same conductivity or Seebeck coefficient.", "The values without an axis are for grains of all orientations side by side. In so low a symmetry the axes are the conductivity's principal ones, which are found anew at each doping and temperature.", "While one sign of carrier conducts, the coefficient depends on how the relaxation time changes with energy, and not on its length. The second set of values has scattering in proportion to the density of states, which in doped crystals missed measurements by more, nearly always falling short, and sometimes had the wrong sign.", "The highest power factor is sought among the dopings of 10¹⁷ to 10²¹ per cm³ that give the coefficient the carriers' own sign, and leave the Fermi level within 0.5 eV of the gap.", "Doping only moves the Fermi level in the static crystal's bands, which is crude at 10²¹ per cm³. Phonon drag and polarons are left out, and whether the crystal can be so doped or so heated isn't calculated.", "The remaining notes are on the crystal's structure and ground state.", "The gap in r²SCAN is typically 20 to 30% too narrow, by our tests."], "values": {"net_doping_per_cm3": [1e+18, 1e+19, 1e+20, 1e+21], "seebeck_coefficient_microvolt_per_K": {"300 K": [694, 495, 297, 102], "600 K": [746, 548, 349, 151], "900 K": [778, 580, 382, 184]}, "seebeck_coefficient_with_scattering_by_density_of_states_microvolt_per_K": {"300 K": [677, 479, 282, 100], "600 K": [737, 539, 340, 143], "900 K": [767, 568, 370, 170]}, "seebeck_coefficient_by_axis_microvolt_per_K": {"best conducting": {"300 K": [682, 484, 285, 87], "600 K": [736, 538, 340, 163], "900 K": [788, 590, 392, 196]}, "second": {"300 K": [706, 508, 310, 118], "600 K": [756, 558, 359, 138], "900 K": [768, 569, 370, 170]}, "third": {"300 K": [707, 508, 309, 104], "600 K": [746, 547, 348, 145], "900 K": [776, 578, 379, 180]}}, "conductivity_over_relaxation_time_1e18_per_ohm_m_s": {"300 K": [0.0077, 0.077, 0.76, 6.3], "600 K": [0.0056, 0.056, 0.55, 4.8], "900 K": [0.0044, 0.044, 0.43, 3.9]}, "conductivity_over_relaxation_time_by_axis_1e18_per_ohm_m_s": {"best conducting": {"300 K": [0.012, 0.12, 1.2, 9.0], "600 K": [0.008, 0.08, 0.78, 6.8], "900 K": [0.0063, 0.062, 0.62, 5.7]}, "second": {"300 K": [0.009, 0.09, 0.89, 8.0], "600 K": [0.0073, 0.073, 0.72, 6.3], "900 K": [0.0056, 0.056, 0.55, 4.8]}, "third": {"300 K": [0.002, 0.02, 0.2, 1.8], "600 K": [0.0016, 0.015, 0.15, 1.3], "900 K": [0.0012, 0.012, 0.12, 1.1]}}, "fermi_level_below_the_valence_band_top_eV": {"300 K": [-0.16, -0.1, -0.04, 0.05], "600 K": [-0.36, -0.24, -0.12, 0.02], "900 K": [-0.58, -0.4, -0.22, -0.02]}, "conductivity_mass_in_electron_masses": {"300 K": [3.6, 3.6, 3.7, 4.5], "600 K": [5.0, 5.0, 5.1, 5.8], "900 K": [6.5, 6.5, 6.5, 7.3]}, "seebeck_mass_in_electron_masses": {"300 K": [4.7, 4.7, 4.6, 3.7], "600 K": [3.5, 3.5, 3.5, 3.1], "900 K": [3.0, 3.0, 3.0, 2.8]}, "highest_power_factor_over_relaxation_time_1e10_W_per_m_K2_s": {"300 K": 9.1, "600 K": 12, "900 K": 13}, "doping_at_that_power_factor_per_cm3": {"300 K": 4e+20, "600 K": 6e+20, "900 K": 9e+20}, "seebeck_coefficient_at_that_power_factor_microvolt_per_K": {"300 K": 186, "600 K": 190, "900 K": 190}, "gap_of_these_bands_eV": 3.47}, "structure": {"cell": {"a": 6.292, "b": 8.234, "c": 10.016, "alpha": 90.16, "beta": 90.25, "gamma": 73.27}, "sites": [["Zn", "2i", 0.0151, 0.2885, 0.4186], ["Zn", "2i", 0.1083, 0.0665, 0.1566], ["Zn", "2i", 0.2227, 0.1054, 0.6767], ["Zn", "2i", 0.2498, 0.4006, 0.076], ["Zn", "2i", 0.4389, 0.7171, 0.1782], ["Zn", "2i", 0.4806, 0.7221, 0.6605], ["B", "2i", 0.1572, 0.577, 0.326], ["B", "2i", 0.1829, 0.5867, 0.8247], ["B", "2i", 0.3391, 0.9006, 0.9164], ["B", "2i", 0.3354, 0.9324, 0.4131], ["O", "2i", 0.0031, 0.3081, 0.1156], ["O", "2i", 0.0257, 0.7162, 0.3915], ["O", "2i", 0.1691, 0.0088, 0.8442], ["O", "2i", 0.1813, 0.0631, 0.3497], ["O", "2i", 0.2199, 0.5932, 0.1966], ["O", "2i", 0.2288, 0.4225, 0.3894], ["O", "2i", 0.2401, 0.6161, 0.6965], ["O", "2i", 0.3053, 0.4478, 0.8945], ["O", "2i", 0.3296, 0.9042, 0.0535], ["O", "2i", 0.3273, 0.9138, 0.5495], ["O", "2i", 0.4903, 0.2136, 0.1488], ["O", "2i", 0.498, 0.1787, 0.6597]], "relaxed_in": "r²SCAN", "starting_structure": "a calculated one from the Materials Project"}, "ground_state": {"method": "r²SCAN", "program": "dft", "energy_above_hull_meV_per_atom": 25, "magnetic_order": "none"}, "notes_on_the_results": {"notes": ["The bands have a gap of 3.47 eV, against a gap of 3.47 eV without spin–orbit coupling.", "Within 0.3 eV of their top, the valence bands have maxima at the zone-boundary point k = (0.5, 0, 0) (one valley), at the zone-boundary point k = (0.5, 0.5, −0.5) (one valley, 0.14 eV lower) and at the zone-boundary point k = (0.5, 0.5, 0) (one valley, 0.28 eV lower). Here k is in the reciprocal axes of the conventional cell. Valleys with a barrier of under 15 meV between them count as one. Where two bands cross, the interpolation can make the crossing look like a valley.", "The sums count the calculated bands' states within 1.2 eV of the band edges, with BoltzTraP2's limit on the Fermi function's argument (fd._FD_XMAX) set to 60. For the second set, our script finds the mean squared velocity at each energy in bins of 0.005 meV, on up to eight randomly shifted k-meshes.", "BoltzTraP2 interpolated the bands from 1,652 k-points that symmetry leaves distinct, and misses further points near the edges by about 1 meV. The crystal's lattice planes lie up to 10.0 Å apart, so each k-point near a band edge was put on a line of 16 across the zone, at right angles to those planes. As a check, the sums were repeated with lines of half as many, and with a Fourier series that is smoother from one line to the next, each time with other random shifts. That changes the given tables of Seebeck coefficients and conductivities by 1% or less, with a coefficient's size taken as at least 86 μV/K and at most 500."]}, "run_times": {"this_property": ["r²SCAN+SOC single point with band energies, 5 runs (44 atoms, 24 k-points): from 74 s (bands at 42 k-points) to 1.7 min (bands at 91 k-points) on 16 vCPUs (AMD EPYC), summing to 7.3 min.", "r²SCAN+SOC single point with band energies, 10 runs (44 atoms, 24 k-points): from 2.5 min to 11 min (both of those: bands at 130 k-points) on 16 vCPUs (Intel Xeon), summing to 54 min.", "BoltzTraP2, band interpolation and Boltzmann transport, 3 runs (44 atoms, 21 bands): from 26 s (828 irreducible k-points) to 40 s (1,652 irreducible k-points) on 4 vCPUs (Intel Xeon), summing to 1.8 min.", "BoltzTraP2, band interpolation and search for valleys (44 atoms, 21 bands, 354 irreducible k-points): 3 s on 4 vCPUs (Intel Xeon).", "Together these used 17 vCPU-hours."]}}